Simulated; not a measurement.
{"material": "amorphous Al₄₈La₃₄Hf₁₈ oxynitride with 48% N", "family": "amorphous high-κ oxides", "design": {"base": "Al", "second": "Hf", "second_percent": 18, "third": "La", "third_percent": 34, "fourth": null, "fourth_percent": 0, "nitrogen": 48}, "nominal_atomic_percent": {"Al": 21.03, "Hf": 7.89, "La": 14.9, "N": 26.97, "O": 29.22}, "method": "One cell of this glass, which learned potentials quenched from the melt and DFT then relaxed. One cell's values scatter about the glass's. Springs kept the hot anions from pairing. So fast a quench leaves more disorder than a real glass has, and the composition may really crystallise or unmix. VASP then calculated the cells in r²SCAN+rVV10 at one k-point, without spin. A cell counts as relaxed if no force is over 0.15 eV/Å. A learned potential proposes how the ions follow a strain or a field, and directions in which it slides are pinned. That can leave one cell's modulus a fifth too high. The moduli are Voigt's averages, an upper bound. Neighbours are counted within 1.32 times the cation's usual distance to its three nearest anions, and their means are over the cations. The mean bond length averages each kind of bond's median. The formation energy is from the elements' crystals and molecules, whose runs had their own cutoff and k-meshes, with no correction. The electrons' responses are plain r²SCAN's. The spectrum is of independent electrons on a finer mesh, with the empty bands raised by HSE06's shift. Tauc's line is fitted where α is 30,000 to 200,000 per cm, and no gap is given where it ends well below the cells' lowest transitions. The index is at 633 nm, from ε∞ in a finite field, with that spectrum's dispersion.", "check_against_measurements": {"summary": "Against measurements on dense films and bulk glasses of oxides and oxynitrides, this method's mean error, and its root-mean-square error in a change, were: density 1% low and 5% (45 cases); Young's modulus 18% low and 21% (29 cases); index 1% high and 3% (34 cases); dielectric constant κ 3% low and 37% (76 cases); Tauc gap 13% low and 23% (31 cases, and 1 with no value). Over amorphous materials of all sorts, they were 1% high and 2% for 50 bond lengths, and 1% high and 13% for 53 coordination numbers. No formation energy or thermal conductivity was compared.", "properties": {"density": {"bar": "met", "least_change_taken_as_resolved": "12%"}, "Young's modulus": {"bar": "missed, with an error in a change of 21% (23% among films), against a bar of 11% and 64% for predicting no change", "least_change_taken_as_resolved": "26%"}, "refractive index": {"bar": "missed, with an error in a change of 4.1% among films, against a bar of 3.5% and 19% for predicting no change", "least_change_taken_as_resolved": "7%"}, "dielectric constant κ": {"bar": "missed, with an error in a change of 37% (45% among films), against a bar of 15% and 90% for predicting no change", "least_change_taken_as_resolved": "57%"}, "Tauc gap": {"bar": "missed, with an error in a change of 23%, against a bar of 9% and 39% for predicting no change", "least_change_taken_as_resolved": "26%"}, "mean bond length": {"bar": "missed, with an error in a change of 2.7% among films, against a bar of 2% and 22% for predicting no change", "least_change_taken_as_resolved": "4%"}, "mean coordination number": {"bar": "missed, with an error in a change of 13% (15% among films), against a bar of 10% and 69% for predicting no change", "least_change_taken_as_resolved": "17%"}}}, "known_limit": "In the comparison with measurements, five of nine films with much La or Zr had a calculated κ of 1.6 to 1.8 times the measured one, though two of LaLuO₃ had a third too little. So a rise in κ that comes from adding either may not be real.", "atoms_in_the_cell": {"Al": 20, "Hf": 8, "La": 14, "N": 26, "O": 28}, "density_g_per_cm3": 5.757, "youngs_modulus_gpa": 118.054, "mean_coordination": 5.167, "mean_bond_length_angstrom": 2.211, "formation_energy_ev_per_atom": -2.52, "static_dielectric_constant": 18.467, "refractive_index": 2.161, "tauc_gap_ev": 3.872, "bulk_modulus_gpa": 91.883, "shear_modulus_gpa": 45.905, "electronic_dielectric_constant": 4.461, "hse06_gap_between_levels_at_gamma_ev": 3.738, "failures": [], "structure_from_the_learned_potential": {"cubic_cell_side_angstrom": 11.12, "positions_angstrom": {"Al": [[6.765, 4.05, 0.265], [2.852, 4.577, 6.815], [9.88, 8.278, 7.416], [1.411, 10.748, 7.477], [0.604, 2.612, 7.539], [4.186, 3.578, 4.932], [0.45, 9.57, 5.227], [7.396, 8.494, 5.603], [5.384, 6.559, 7.956], [5.598, 9.103, 10.695], [8.702, 2.4, 2.73], [0.955, 0.939, 4.757], [10.827, 5.026, 7.48], [3.972, 3.232, 0.033], [2.706, 9.432, 1.796], [6.35, 3.301, 3.45], [11.051, 6.549, 10.011], [10.98, 8.311, 1.428], [3.494, 10.155, 5.157], [1.631, 4.727, 9.766]], "Hf": [[0.737, 3.882, 1.152], [10.173, 6.767, 4.614], [6.39, 0.77, 4.974], [0.677, 3.944, 4.394], [3.488, 0.959, 2.665], [0.14, 0.593, 1.906], [1.905, 6.746, 3.283], [5.576, 9.296, 2.513]], "La": [[4.875, 6.651, 4.868], [2.138, 7.751, 7.426], [7.854, 6.806, 9.337], [5.38, 9.809, 7.617], [9.039, 9.953, 10.563], [8.745, 9.954, 3.102], [9.074, 5.631, 1.821], [8.02, 4.161, 5.806], [5.597, 3.021, 8.239], [9.424, 2.779, 10.118], [9.055, 0.372, 7.039], [6.529, 0.873, 0.696], [3.016, 0.363, 10.29], [3.686, 6.674, 0.291]], "N": [[7.336, 3.478, 1.899], [1.412, 4.248, 7.972], [10.977, 4.794, 10.703], [7.039, 9.345, 0.79], [7.773, 2.294, 4.31], [11.094, 9.62, 7.114], [6.303, 11.09, 3.018], [4.338, 1.733, 1.032], [1.883, 10.804, 5.67], [1.617, 7.943, 1.656], [10.369, 6.633, 8.279], [10.647, 5.015, 5.677], [10.787, 10.935, 4.041], [5.504, 7.684, 9.459], [7.368, 10.322, 5.867], [3.683, 10.005, 3.33], [4.215, 9.022, 0.781], [10.455, 10.018, 1.256], [3.809, 6.045, 7.276], [2.585, 4.655, 4.884], [9.123, 7.98, 5.751], [2.478, 4.244, 0.207], [2.048, 11.117, 1.389], [5.803, 4.509, 4.73], [0.969, 7.8, 4.82], [0.529, 5.3, 2.772]], "O": [[0.432, 2.268, 5.799], [3.885, 3.134, 6.622], [1.756, 1.902, 3.452], [8.606, 8.921, 8.494], [3.862, 6.684, 2.755], [4.68, 0.154, 5.887], [8.588, 5.558, 3.97], [10.396, 2.986, 2.83], [8.881, 0.976, 1.679], [0.171, 2.058, 0.423], [8.011, 5.188, 10.913], [3.83, 2.432, 9.571], [6.594, 8.234, 3.977], [10.058, 3.365, 7.891], [2.698, 9.937, 8.405], [5.417, 10.699, 9.84], [8.996, 0.721, 9.269], [6.64, 5.242, 8.05], [7.028, 2.694, 10.267], [4.788, 2.273, 3.861], [9.861, 7.716, 2.726], [6.318, 7.614, 6.734], [1.005, 1.125, 8.326], [1.727, 6.56, 9.752], [10.145, 7.564, 11.104], [7.061, 1.871, 6.878], [5.14, 4.586, 11.113], [3.841, 8.682, 6.075]]}}, "structure_relaxed_by_dft": {"cubic_cell_side_angstrom": 11.087, "positions_angstrom": {"Al": [[6.752, 4.035, 0.259], [2.833, 4.556, 6.784], [9.838, 8.255, 7.392], [1.4, 10.717, 7.472], [0.593, 2.604, 7.517], [4.165, 3.574, 4.898], [0.445, 9.54, 5.215], [7.386, 8.463, 5.576], [5.377, 6.548, 7.939], [5.568, 9.09, 10.655], [8.683, 2.385, 2.721], [0.968, 0.938, 4.749], [10.782, 5.017, 7.454], [3.976, 3.247, 0.045], [2.674, 9.398, 1.792], [6.355, 3.3, 3.452], [11.008, 6.508, 9.981], [10.943, 8.272, 1.416], [3.467, 10.095, 5.15], [1.638, 4.694, 9.741]], "Hf": [[0.755, 3.856, 1.159], [10.152, 6.742, 4.593], [6.356, 0.779, 4.953], [0.698, 3.908, 4.366], [3.496, 0.944, 2.668], [0.121, 0.593, 1.921], [1.93, 6.724, 3.281], [5.518, 9.233, 2.499]], "La": [[4.868, 6.626, 4.876], [2.138, 7.726, 7.462], [7.827, 6.821, 9.348], [5.401, 9.8, 7.593], [9.01, 9.931, 10.53], [8.686, 9.915, 3.097], [9.072, 5.591, 1.807], [8.046, 4.149, 5.796], [5.565, 3.035, 8.182], [9.394, 2.768, 10.101], [9.026, 0.374, 7.004], [6.508, 0.857, 0.681], [2.989, 0.379, 10.282], [3.668, 6.669, 0.277]], "N": [[7.327, 3.458, 1.887], [1.394, 4.243, 7.944], [10.959, 4.761, 10.67], [7.013, 9.288, 0.778], [7.766, 2.284, 4.303], [11.075, 9.572, 7.109], [6.228, 11.05, 2.985], [4.311, 1.724, 1.017], [1.872, 10.768, 5.674], [1.614, 7.891, 1.629], [10.317, 6.619, 8.256], [10.615, 4.978, 5.649], [10.758, 10.911, 4.026], [5.466, 7.683, 9.422], [7.371, 10.296, 5.777], [3.639, 9.929, 3.332], [4.177, 9.059, 0.75], [10.422, 9.979, 1.254], [3.808, 5.996, 7.286], [2.598, 4.698, 4.84], [9.108, 7.957, 5.729], [2.493, 4.266, 0.232], [2.033, 0.01, 1.41], [5.802, 4.483, 4.758], [0.979, 7.778, 4.792], [0.531, 5.283, 2.771]], "O": [[0.417, 2.258, 5.785], [3.823, 3.089, 6.565], [1.785, 1.933, 3.475], [8.551, 8.937, 8.433], [3.912, 6.756, 2.742], [4.655, 0.139, 5.856], [8.568, 5.535, 3.957], [10.384, 2.957, 2.808], [8.859, 0.968, 1.657], [0.176, 2.048, 0.417], [8.016, 5.145, 10.861], [3.809, 2.479, 9.537], [6.591, 8.205, 3.951], [10.004, 3.342, 7.857], [2.674, 9.903, 8.419], [5.417, 10.683, 9.786], [8.954, 0.722, 9.24], [6.647, 5.242, 8.035], [6.974, 2.69, 10.217], [4.779, 2.28, 3.825], [9.83, 7.679, 2.712], [6.312, 7.602, 6.718], [0.986, 1.123, 8.317], [1.717, 6.537, 9.725], [10.101, 7.528, 11.064], [6.989, 1.798, 6.858], [5.137, 4.608, 0.045], [3.834, 8.636, 6.076]]}}, "run_times": ["melt and quench on the learned potential PET-MAD-S 1.6 (with VASP's single points, to correct its pressure), 6 runs (96 to 98 atoms): 6,146 to 6,464 s each on 4 vCPUs (AMD EPYC).", "r²SCAN+rVV10 relaxation in VASP, 6 runs (96 to 98 atoms): 490 to 7,045 s each on 16 vCPUs (AMD EPYC, Intel Xeon).", "r²SCAN response to a field in VASP, 4 runs (96 to 98 atoms): 1,227 to 2,451 s each on 16 vCPUs (AMD EPYC, Intel Xeon).", "r²SCAN+rVV10 force constants in VASP, 4 runs (96 to 98 atoms): 745 to 885 s each on 16 vCPUs (AMD EPYC, Intel Xeon).", "r²SCAN+rVV10 elastic constants in VASP, 6 runs (96 to 98 atoms): 841 to 1,847 s each on 16 vCPUs (AMD EPYC, Intel Xeon).", "HSE06 levels in VASP, 4 runs (96 to 98 atoms): 215 to 323 s each on 16 vCPUs (AMD EPYC, Intel Xeon).", "r²SCAN optical spectrum in VASP, 4 runs (96 to 98 atoms): 524 to 1,201 s each on 16 vCPUs (AMD EPYC, Intel Xeon)."]}